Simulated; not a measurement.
{"formula": "Ac2MgNbO6", "space_group": "P2_1/c", "property": "a calculation that gave no result", "of": {"calculation": "magnetocrystalline anisotropy", "settings": {"functional": "r2SCAN", "self-consistent": false}}, "method": {"name": "magnetocrystalline anisotropy, for the crystal as relaxed in r²SCAN", "program": "dft"}, "notes": ["The remaining notes are on the crystal's structure and ground state.", "r²SCAN can choose the wrong magnetic order, or give one to a crystal that really has none."], "caution": "The crystal's structure or ground state is in some doubt; see the notes after the results.", "structure": {"cell": {"a": 5.81, "b": 5.692, "c": 9.969, "beta": 125.49}, "sites": [["Mg", "2a", 0, 0, 0], ["Ac", "4e", 0.2549, 0.0358, 0.751], ["Nb", "2d", 0.5, 0, 0.5], ["O", "4e", 0.1824, -0.0003, 0.2521], ["O", "4e", 0.2489, 0.711, 0.0317], ["O", "4e", 0.3232, 0.2208, 0.0419]], "relaxed_in": "r²SCAN", "starting_structure": "a calculated one from the Alexandria database"}, "ground_state": {"method": "r²SCAN", "program": "dft", "energy_above_hull_meV_per_atom": 25, "magnetic_order": "ferromagnetic", "kind_of_order_is_decided_in_this_method": false}, "notes_on_the_results": {"notes": ["The anisotropy is not settled, since second variation couldn't be solved, and self-consistent runs alone aren't made for an order of so low a symmetry. The finest k-mesh has 75 points, with a smearing of 0.05 eV.", "The remaining notes are on the crystal's structure and ground state.", "The magnetic order is undecided, since the lowest states are too close to rank with confidence.", "The gap depends on the order: in r²SCAN and on the same k-points, another state, with opposed spins and no net moment, has a gap that is 0.13 eV wider.", "Without a U, the gap in r²SCAN of a compound with moments on an open d shell can be several times too narrow."]}, "run_times": {"this_calculation": ["r²SCAN single point with force-theorem magnetic anisotropy, stopped by an error (20 atoms, 75 k-points, spin-polarised): 68 s on 16 vCPUs (Intel Xeon).", "r²SCAN single point (20 atoms, 75 k-points, spin-polarised): 27 s on 16 vCPUs (Intel Xeon).", "pymatgen, Ewald sums of magnetic dipoles: 1 s on 4 vCPUs (AMD EPYC).", "Together these used 25 vCPU-minutes."]}}